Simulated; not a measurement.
{"formula": "Ba2SbO4", "space_group": "I4/mmm", "property": "orbital make-up of the electronic states", "method": {"name": "r²SCAN, with Löwdin's projections of the states", "program": "our DFT code", "known_error": "In our tests on 61 crystals, our DFT code and VASP agreed within 0.05 eV on a centre and 1 point on a share nine times in ten, but another choice of orbitals often changes a share by 10 to 60% of itself, and typically moves a centre by 0.1 eV, or by 0.3 for an early metal's d and 0.7 for a metal's p."}, "notes": ["Our DFT code projects the states on free atoms' orbitals, made orthogonal by Löwdin's method, and our own script averages over energy, so counts and shares are approximate.", "A shell's centre is the mean energy of the middle 80% of its filled states, over all its element's atoms, and its marks are the means around their 10% and 90% points. Its count includes its share of the bonds, so a formally empty shell has one too.", "What a shell has below the lowest energy that is counted, as in the 2s bands of N, O and F, is left out, so its count can be short.", "Energies are from the Fermi level, and states are counted down to −12 eV, or −17 for Ba 5p and Sb 5s. A shell may have gaps between its marks, so its centre is a mean and needn't be a level. Weight in a distant band can pull a mark far out, and the centre too.", "Densities of states are of both spins, and are converged to about 5%, except beside narrow peaks and in dips. Those at the Fermi level are averaged over about 0.1 eV, so beside a steep edge they take in its tail.", "The rest of the states lies in shells that aren't named, such as most elements' outer s, or in no orbital, as between the atoms. Most metals' empty p shells aren't projected on, so their neighbours' counts and shares take in part of that weight.", "The empty d shell of Ba is projected on for the shares, and not for the counts.", "The d shell of Ba is wide enough to take in part of the neighbours' states, so its weight at the Fermi level can be too high.", "These states are calculated without spin–orbit coupling, which would split Ba 5p and Sb 5p."], "caution": "The crystal's structure or ground state is in some doubt; see the notes after the results.", "values": {"filled_shells": {"Ba 5p": {"electrons_per_atom": 5.9, "centre_eV": -13.89, "lower_mark_eV": -14.2, "upper_mark_eV": -13.3}, "Sb 5s": {"electrons_per_atom": 1.2, "centre_eV": -8.27, "lower_mark_eV": -12.0, "upper_mark_eV": -0.6}, "Sb 5p": {"electrons_per_atom": 1.2, "centre_eV": -6.81, "lower_mark_eV": -9.1, "upper_mark_eV": -4.2}, "O 2p": {"electrons_per_atom": 5.1, "centre_eV": -4.65, "lower_mark_eV": -7.2, "upper_mark_eV": -3.6}}, "states_at_the_fermi_level_per_eV_per_atom": 0.093, "mean_states_per_eV_per_atom_in_ranges_from_the_fermi_level": {"−1.5 to 0 eV": 0.084, "−0.3 to 0 eV": 0.09, "0 to 0.3 eV": 0.1, "0 to 1.5 eV": 0.11}, "shares_at_the_fermi_level_percent": {"O 2p": 43, "Sb 5s": 33, "Sb 5p": 9, "Ba 5d": 4, "the rest": 10}, "states_at_the_fermi_level_per_eV_per_atom_of_its_element": {"Ba 5d": 0.015, "Sb 5s": 0.21, "Sb 5p": 0.062, "O 2p": 0.071}}, "structure": {"cell": {"a": 4.235, "c": 13.453}, "sites": [["Ba", "4e", 0, 0, 0.3533], ["Sb", "2a", 0, 0, 0], ["O", "4c", 0, 0.5, 0], ["O", "4e", 0, 0, 0.1602]], "relaxed_in": "r²SCAN", "starting_structure": "a calculated one from the Alexandria database"}, "ground_state": {"method": "r²SCAN", "program": "our DFT code", "energy_above_hull_meV_per_atom": 115, "magnetic_order": "none"}, "notes_on_the_results": {"notes": ["Within 1.5 eV of the Fermi level the density of states, per eV and atom and averaged over about 0.1 eV, is highest (0.16) at +0.50 eV. It stays above half of that from −1.48 to +1.33 eV. Within 1.5 eV of the Fermi level it is lowest (0.075) at +1.40 eV.", "The remaining notes are on the crystal's structure and ground state.", "By the formula's charges, its Sb has a partly filled s shell, so in the real crystal those ions may split into two valences and open a gap. In our tests BaBiO₃, SrBiO₃ and BiO₂ were metals with one Bi site, but had gaps in lower forms with two."]}, "run_times": {"this_property": ["Our DFT code, r²SCAN single point with density of states, 2 runs (7 atoms, 9×9×9 k-mesh, 16×16×16 k-mesh for the density of states): 20 s each on 16 vCPUs (Intel Xeon).", "Of these, the runs added for the analysis of the shells (methods run: r²SCAN) used 5.3 vCPU-minutes.", "Of these, the runs added for the analysis of the Fermi level (methods run: r²SCAN) used 5.3 vCPU-minutes.", "A calculation may also rest on runs that weren't added for it."]}}